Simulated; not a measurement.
{"formula": "WO2Br2", "space_group": "Cc", "property": "relaxed structure and formation energy", "method": {"name": "r²SCAN+rVV10", "program": "our DFT code", "known_error": "On layered crystals in our tests, it missed measured formation enthalpies by 0.08 eV per atom and volumes by 1.9% on average. Its competing phases and elements may have used any of our builds. Put on one zero, their energies agreed within 0.13 meV per atom in nine of ten, but about one magnetic run in fifty ended in another state."}, "notes": ["A learned potential took the relaxation's first steps, and DFT finished it. No distortion of lower symmetry was looked for, except any that an order of spins or orbitals brings, so the crystal may be unstable against one.", "The values with spin–orbit coupling rest on a further run, with no atom moved. All the others leave it out. In our tests on six compounds, our DFT code and VASP differed by 0.01 eV per atom on average in the coupling's effect on the formation energy.", "The hull is built from a list of measured and predicted phases of these elements, in the same method. Most of those were relaxed by a learned potential and then loosely by DFT, which in a few left the potential's cell as it was.", "In our tests the cohesive energies of 22 transition metals missed by 0.4 eV per atom on average, and a compound carries its elements' errors in proportion.", "A label such as O1 counts that element's sites, in the structure's order.", "The formation energy is relative to bcc W, O₂ molecules and solid Br₂.", "The gap in r²SCAN+rVV10 is typically 20 to 30% too narrow, by our tests.", "With spin–orbit coupling a gap in r²SCAN+rVV10 is usually too narrow, so it needn't be nearer the real one than the gap without."], "caution": "Some of these results are doubtful; see the notes after them.", "structure": {"cell": {"a": 15.64, "b": 3.86, "c": 7.568, "beta": 103.96}, "sites": [["W", "4a", 0, 0.0575, 0], ["O", "4a", 0, 0.0064, 0.7649], ["O", "4a", 0, 0.4878, 0.5137], ["Br", "4a", 0.1605, 0.0083, 0.6072], ["Br", "4a", 0.3395, 0.4918, 0.9472]], "relaxed_in": "r²SCAN+rVV10", "before_relaxation": {"source": "a calculated one from the Open Quantum Materials Database", "space_group": "Cc", "cell": {"a": 15.394, "b": 3.886, "c": 7.669, "beta": 104.22}, "sites": [["W", "4a", 0, 0.0486, 0], ["O", "4a", 0, 0.0038, 0.7655], ["O", "4a", 0.0001, 0.4924, 0.5135], ["Br", "4a", 0.1641, 0.0154, 0.6116], ["Br", "4a", 0.336, 0.485, 0.9497]]}}, "values": {"formation_energy_eV_per_atom": -1.559, "energy_above_hull_meV_per_atom": 0, "cohesive_energy_eV_per_atom": 4.97, "band_gap_eV": 1.43, "gap_is_direct": false, "least_direct_gap_eV": 1.44, "density_g_per_cm3": 5.63, "volume_Å3_per_atom": 22.17, "magnetic_order": "none", "formation_energy_with_spin_orbit_eV_per_atom": -1.548, "band_gap_with_spin_orbit_eV": 1.26, "least_direct_gap_with_spin_orbit_eV": 1.26, "dimensions_of_bonding": 2, "is_polar": true, "nearest_neighbours_Å": {"W–O": 1.76, "W–Br": 2.46}, "neighbours": {"W": "4 O (2 at 1.76 to 1.79 and 2 at 2.02 to 2.11 Å, the nearest two 100° apart) and 2 Br at 2.46 Å [WO₄Br₂ octahedron, uneven bonds, angles 80 to 100°]", "O1": "2 W at 1.79 and 2.02 Å (179° apart)", "O2": "2 W at 1.76 and 2.11 Å (174° apart)", "Br1": "1 W at 2.46 Å", "Br2": "1 W at 2.46 Å"}, "shortest_distances_of_other_pairs_Å": {"W–W": 3.81}, "lowest_mixture_of_other_formulas": [{"formula": "WOBr4", "space_group": "I4", "share_of_atoms": 0.6, "formation_energy_eV_per_atom": -0.996, "structure_is_from": "the Materials Project"}, {"formula": "WO3", "space_group": "P-1", "share_of_atoms": 0.4, "formation_energy_eV_per_atom": -2.332, "structure_is_from": "the Materials Project"}], "energy_above_that_mixture_meV_per_atom": -28}, "measured": ["Measured on WO2Br2 (phase not stated): formation enthalpy -170.3 kcal/mol, or -1.477 eV/atom (298 K).", "Measured on WBr2O2 (phase not stated): formation enthalpy -710.4 kJ/mol (single crystal)."], "notes_on_the_results": {"notes": ["Through its 4 O and 2 Br, W shares corners with 4 W (W–O–W 174 to 179°).", "The strongest bonds, judged by their lengths, form layers, and the shortest contact between those is Br–Br at 3.80 Å.", "Another structure of this formula, one built by analogy with a form of MoO₂Br₂, in space group C2/c, lies 1 meV per atom above the crystal, which counts as a tie, and has nearly the same volume.", "No moments survive from a start with parallel spins.", "The band gap is indirect, from a point near k = (0, 0.27, 0) to the zone-boundary point k = (1, 0, 0). The least direct gap lies at Γ. Here k is in the reciprocal axes of the conventional cell."]}, "run_times": {"relaxation_and_ground_state": ["The learned potential PET-MAD, first guess at the structure, which DFT may not use (10 atoms): 12 s on 4 vCPUs (AMD EPYC).", "Our DFT code, r²SCAN+rVV10 single point, 2 runs (10 atoms, 36 k-points): 4 s and 8 s (spin-polarised) on 4 vCPUs (AMD EPYC).", "Our DFT code, r²SCAN+rVV10 relaxation (10 atoms, 36 k-points, 8 steps): 21 s on 4 vCPUs (AMD EPYC).", "Our DFT code, r²SCAN+rVV10 relaxation (10 atoms, 200 k-points, 5 steps): 12 s on 16 vCPUs (AMD EPYC).", "Our DFT code, r²SCAN+rVV10 single point with band energies (10 atoms, 36 k-points, bands at 109 k-points): 9 s on 16 vCPUs (AMD EPYC).", "Our DFT code, r²SCAN+rVV10 single point with band energies (10 atoms, 36 k-points, bands at 30 k-points): 7 s on 4 vCPUs (AMD EPYC).", "Our DFT code, r²SCAN+rVV10+SOC single point with band energies, 2 runs (10 atoms, 36 k-points): 10 s (bands at 11 k-points) and 10 s (with a search for the band edges over many further k-points) on 16 vCPUs (AMD EPYC).", "Together these used 14 vCPU-minutes."]}}